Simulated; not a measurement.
{"formula": "NaTb(SO4)2·H2O", "space_group": "P3_121", "property": "dielectric response", "method": {"name": "r²SCAN perturbation theory, at 0 K", "program": "our DFT code", "known_error": "In our tests against measurements, in r²SCAN, electronic permittivities of main-group and closed-shell compounds were typically 4% too high (65 crystals); in oxides with 4f in the core, three electronic ones were within 7%, but no tested crystal was molecular or hydrogen-bonded."}, "notes": ["Harmonic stretches of bonds to H lie several per cent above the real ones.", "The indices and the reflectance, at normal incidence, hold well below the gap and above the vibrations, and the polarisability is by Clausius and Mossotti's relation. A single permittivity is a mean over directions, and the single index and the reflectance follow from the mean electronic permittivity. The principal indices are listed lowest first, and the birefringence is their spread.", "Tensors have x along a and y in the plane of a and b, and a Born tensor is that of the atom at its site's listed position, with a row for each direction of the field. An element's sites are numbered in the structure's order.", "The listed frequencies are harmonic, at Γ and transverse, with each degenerate set given once, and a negative one is imaginary. Stability away from Γ wasn't calculated.", "The remaining notes are on the crystal's structure and ground state.", "Tb is calculated as trivalent, with its 4f electrons held in the core, so their moment and levels are left out. Its PAW file is pslibrary's, regenerated with an added f projector that was set by agreement with VASP.", "Tb's filled 4f level can really lie above the anions' bands, and narrow the gap greatly.", "The gap in r²SCAN is usually too narrow, unless a real 4f level lies inside it."], "values": {"static_permittivity": null, "electronic_permittivity": 2.56, "ionic_permittivity": null, "refractive_index": 1.6, "principal_refractive_indices": [1.581, 1.581, 1.636], "birefringence": 0.055, "reflectance_below_the_gap": 0.053, "electronic_polarisability_Å3_per_formula_unit": 14.0, "static_permittivity_tensor": null, "electronic_permittivity_tensor": [[2.5, 0, 0], [0, 2.5, 0], [0, 0, 2.68]], "born_charges_e": [{"site": "Na", "mean": 1.18, "tensor": [[1.01, 0, 0], [0, 1.3, 0.01], [0, -0.04, 1.22]]}, {"site": "Tb", "mean": 3.92, "tensor": [[3.46, 0, 0], [0, 4.05, 0.01], [0, -0.18, 4.26]]}, {"site": "H", "mean": 0.49, "tensor": [[0.68, 0.04, 0.12], [0.09, 0.36, 0.04], [0.12, 0, 0.43]]}, {"site": "S", "mean": 3.55, "tensor": [[3.99, -0.14, -0.09], [0.05, 2.72, 0.19], [0.11, 0.07, 3.94]]}, {"site": "O1", "mean": -0.95, "tensor": [[-1.19, 0, 0], [0, -0.92, -0.06], [0, -0.03, -0.74]]}, {"site": "O2", "mean": -1.48, "tensor": [[-1.52, 0.13, -0.38], [0.11, -1.0, 0.06], [-0.38, 0.04, -1.92]]}, {"site": "O3", "mean": -1.59, "tensor": [[-1.02, -0.57, 0.28], [-0.51, -2.17, 0.76], [0.25, 0.74, -1.58]]}, {"site": "O4", "mean": -1.42, "tensor": [[-1.02, -0.14, 0.07], [-0.15, -1.39, 0.32], [0.04, 0.32, -1.86]]}, {"site": "O5", "mean": -1.63, "tensor": [[-2.51, -0.01, -0.72], [-0.08, -0.98, 0], [-0.79, 0.02, -1.38]]}], "infrared_active_frequencies_cm-1": [-143, -97, 55, 58, 78, 83, 104, 105, 118, 125, 134, 144, 144, 146, 157, 158, 166, 174, 183, 185, 195, 195, 200, 207, 222, 229, 234, 237, 239, 241, 318, 336, 343, 405, 407, 420, 438, 442, 454, 484, 497, 504, 585, 598, 608, 612, 613, 617, 650, 661, 673, 1006, 1008, 1008, 1096, 1100, 1102, 1132, 1134, 1143, 1166, 1166, 1228, 1598, 3728, 3799, 3802], "permittivity_that_each_adds": null, "other_optical_frequencies_cm-1": [69, 111, 134, 159, 167, 192, 208, 215, 318, 428, 445, 482, 585, 596, 670, 1014, 1096, 1118, 1144, 1605, 3726], "highest_polar_longitudinal_frequency_cm-1": 3805}, "structure": {"cell": {"a": 6.848, "c": 12.687}, "sites": [["Na", "3a", 0.4733, 0, "1/3"], ["Tb", "3b", 0.4369, 0, "5/6"], ["H", "6c", 0.0425, 0.9506, 0.5432], ["S", "6c", 0.014, 0.4567, 0.4074], ["O", "3b", 0.0878, 0, "5/6"], ["O", "6c", 0.126, 0.3846, 0.9947], ["O", "6c", 0.1274, 0.6209, 0.8503], ["O", "6c", 0.1332, 0.6485, 0.3339], ["O", "6c", 0.1725, 0.414, 0.4682]], "relaxed_in": "r²SCAN", "starting_structure": "a calculated one from the Materials Project"}, "ground_state": {"method": "r²SCAN", "program": "our DFT code", "energy_above_hull_meV_per_atom": 0, "magnetic_order_without_4f_moments": "none"}, "notes_on_the_results": {"notes": ["The static permittivity is too unsure to count as a result. A vibration at Γ is imaginary, at 143i cm⁻¹, so in r²SCAN the crystal would distort, unless zero-point motion or heat holds it. The ions' response holds only at a minimum. Moving the atoms along the vibration at 143i cm⁻¹ would lower the space group to P3_1. From the electrons and the real vibrations alone, the static permittivity would be 6.68 in the plane of a and b and 9.20 along c, with a mean of 7.52. That leaves out a polar vibration that came out imaginary or at zero, so a real crystal's value may be far higher for a field along that vibration's dipole.", "The lowest optical vibration's kinetic energy is 49% O and 48% H, and the highest one's 93% H.", "By site, the lowest vibration's kinetic energy is 48% H and 28% O1."]}, "run_times": {"this_property": ["Our DFT code, r²SCAN DFPT Γ-point phonons, permittivity and Born charges with their ground state (45 atoms, 36 k-points): 28 min on 16 vCPUs (AMD EPYC)."]}}